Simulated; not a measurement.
{"formula": "C6H2N14O4", "space_group": "P2_1/c", "property": "spin–orbit splittings at the band edges", "method": {"name": "r²SCAN with spin–orbit coupling", "program": "dft", "known_error": "In our tests on 11 semiconductors with no atom heavier than tellurium, r²SCAN's split-off energies were typically 5% under the measured ones (in Carrier and Wei, arXiv:cond-mat/0403409), while its gaps are usually too narrow, and its spin splittings have had only one test against measurement (Sakano et al., arXiv:1205.3005)."}, "notes": ["The bands, and so the gap, were made self-consistent with spin–orbit coupling, with no atom moved.", "The crystal has an inversion, which with time reversal keeps every level twofold, so no band's spins are split.", "Coordinates of k are in the reciprocal axes of the conventional cell.", "The remaining notes are on the crystal's structure and ground state.", "In a crystal of molecules, the gap in r²SCAN+rVV10 was typically 35 to 45% narrower than by G₀W₀ in our tests."], "values": {"r²SCAN_gap_without_the_coupling_eV": 2.51, "r²SCAN_gap_with_the_coupling_eV": 2.51, "valence_top_at": "Γ", "conduction_bottom_at": "zone-boundary point k = (0.5, 0, 0)", "valence_spin_splitting_meV": 0, "valence_spin_splitting_coefficient_α_eV_Å": 0, "conduction_spin_splitting_meV": 0, "conduction_spin_splitting_coefficient_α_eV_Å": 0}, "structure": {"cell": {"a": 5.019, "b": 9.704, "c": 12.215, "beta": 102.49}, "sites": [["C", "4e", -0.0063, 0.049, 0.4582], ["C", "4e", 0.1804, 0.6515, 0.0158], ["C", "4e", 0.2082, 0.0578, 0.2902], ["H", "4e", 0.4241, 0.6314, 0.3662], ["O", "4e", 0.1347, 0.6907, 0.6452], ["O", "4e", 0.4242, 0.6481, 0.5399], ["N", "4e", 0.0219, 0.1053, 0.2025], ["N", "4e", 0.1523, 0.4983, 0.8881], ["N", "4e", 0.163, 0.1414, 0.1282], ["N", "4e", 0.2528, 0.7198, 0.5705], ["N", "4e", 0.2687, 0.62, 0.9246], ["N", "4e", 0.419, 0.114, 0.1733], ["N", "4e", 0.4608, 0.0616, 0.2745]], "relaxed_in": "r²SCAN+rVV10", "starting_structure": "a measured one from the Crystallography Open Database"}, "ground_state": {"method": "r²SCAN+rVV10", "program": "dft", "energy_above_hull_meV_per_atom": 616, "magnetic_order": "none"}, "notes_on_the_results": {"notes": ["Without the coupling, neither edge is a threefold level that lies clear of the other bands, so no split-off energy is given."]}, "run_times": {"this_property": ["r²SCAN single point, 2 runs (52 atoms): 9 s (72 k-points) and 16 s (20 k-points) on 16 vCPUs.", "r²SCAN single point with band energies, 2 runs (52 atoms, 20 k-points): 14 s (bands at 10 k-points) and 30 s (bands at 53 k-points) on 16 vCPUs (Intel Xeon).", "r²SCAN+SOC single point with band energies (52 atoms, 20 k-points, with a search for the band edges over many further k-points): 51 s on 16 vCPUs (Intel Xeon).", "Together these used 32 vCPU-minutes."]}}